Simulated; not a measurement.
{"formula": "GaRhS3", "space_group": "Pnma", "property": "electronic permittivity and Born charges", "method": {"name": "HSE06 perturbation theory, with the ions held, on the structure from r²SCAN", "program": "dft", "known_error": "In our tests of HSE06 on 19 crystals without moments, the electronic permittivity was typically 2% from the measured one, and at worst 35% too low."}, "notes": ["The indices and the reflectance, at normal incidence, hold well below the gap and above the vibrations, and the polarisability is by Clausius and Mossotti's relation. A single permittivity is a mean over directions, and the single index and the reflectance follow from the mean electronic permittivity. The principal indices are listed lowest first, and the birefringence is their spread.", "Tensors have x along a and y in the plane of a and b, and a Born tensor is that of the atom at its site's listed position, with a row for each direction of the field. An element's sites are numbered in the structure's order.", "The structure's stability wasn't tested in HSE06.", "The remaining notes are on the crystal's structure and ground state.", "The gap in r²SCAN is typically 20 to 30% too narrow, by our tests."], "structure": {"cell": {"a": 9.698, "b": 3.613, "c": 11.928}, "sites": [["Ga", "4c", 0.2435, 0.25, 0.204], ["Rh", "4c", 0.4058, 0.25, 0.8928], ["S", "4c", 0.2586, 0.25, 0.3941], ["S", "4c", 0.3997, 0.25, 0.6901], ["S", "4c", 0.4351, 0.25, 0.0913]], "relaxed_in": "r²SCAN", "starting_structure": "a guess, made by putting other elements into another crystal's structure, and relaxing or resizing it with learned potentials"}, "values": {"electronic_permittivity": 6.92, "refractive_index": 2.63, "principal_refractive_indices": [2.407, 2.553, 2.904], "birefringence": 0.498, "reflectance_below_the_gap": 0.202, "electronic_polarisability_Å3_per_formula_unit": 16.5, "electronic_permittivity_tensor": [[5.79, 0, 0], [0, 8.44, 0], [0, 0, 6.52]], "born_charges_e": [{"site": "Ga", "mean": 2.49, "tensor": [[2.44, 0, -1.77], [0, 2.67, 0], [-1.88, 0, 2.37]]}, {"site": "Rh", "mean": 0.73, "tensor": [[0.05, 0, 0.44], [0, 1.76, 0], [0.54, 0, 0.38]]}, {"site": "S1", "mean": -0.93, "tensor": [[-0.72, 0, 0.28], [0, -1.54, 0], [0.41, 0, -0.51]]}, {"site": "S2", "mean": -1.36, "tensor": [[-0.81, 0, -0.58], [0, -1.85, 0], [-0.45, 0, -1.4]]}, {"site": "S3", "mean": -0.94, "tensor": [[-0.96, 0, 0.37], [0, -1.03, 0], [0.5, 0, -0.83]]}]}, "ground_state": {"method": "r²SCAN", "program": "dft", "energy_above_hull_meV_per_atom": 0, "magnetic_order": "none"}, "run_times": {"this_property": ["HSE06 single point (20 atoms, 12 k-points): 22 s on 16 vCPUs (AMD EPYC).", "HSE06 DFPT permittivity and Born charges with their ground state (20 atoms, 12 k-points, further k-points of its own for the field's response): 2.3 min on 32 vCPUs (Intel Xeon).", "Together these used 80 vCPU-minutes."]}}